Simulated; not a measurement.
{"formula": "Sc4SbP2", "space_group": "Cmcm", "property": "orbital make-up of the electronic states", "method": {"name": "r²SCAN, with Löwdin's projections of the states", "program": "our DFT code", "known_error": "In our tests on 61 crystals, our DFT code and VASP agreed within 0.05 eV on a centre and 1 point on a share nine times in ten, but another choice of orbitals often changes a share by 10 to 60% of itself, and typically moves a centre by 0.1 eV, or by 0.3 for an early metal's d and 0.7 for a metal's p."}, "notes": ["Our DFT code projects the states on free atoms' orbitals, made orthogonal by Löwdin's method, and our own script averages over energy, so counts and shares are approximate.", "A shell's centre is the mean energy of the middle 80% of its filled states, over all its element's atoms, and its marks are the means around their 10% and 90% points. Its count includes its share of the bonds, so a formally empty shell has one too.", "Energies are from the Fermi level, and states are counted down to −17 eV. A shell may have gaps between its marks, so its centre is a mean and needn't be a level. Weight in a distant band can pull a mark far out, and the centre too.", "Densities of states are of both spins, and are converged to about 5%, except beside narrow peaks and in dips. Those at the Fermi level are averaged over about 0.1 eV, so beside a steep edge they take in its tail.", "The rest of the states lies in shells that aren't named, such as most elements' outer s, or in no orbital, as between the atoms. Most metals' empty p shells aren't projected on, so their neighbours' counts and shares take in part of that weight.", "The d shell of Sc is wide enough to take in part of the neighbours' states, so its weight in the filled states and at the Fermi level can be too high.", "These states are calculated without spin–orbit coupling, which would split Sb 5p."], "values": {"filled_shells": {"Sc 3d": {"electrons_per_atom": 1.9, "centre_eV": -2.26, "lower_mark_eV": null, "upper_mark_eV": -0.2}, "Sb 5s": {"electrons_per_atom": 1.6, "centre_eV": -9.76, "lower_mark_eV": -10.2, "upper_mark_eV": -8.4}, "Sb 5p": {"electrons_per_atom": 4.1, "centre_eV": -2.95, "lower_mark_eV": -4.6, "upper_mark_eV": -1.7}, "P 3p": {"electrons_per_atom": 4.1, "centre_eV": -3.38, "lower_mark_eV": -4.7, "upper_mark_eV": -2.2}}, "states_at_the_fermi_level_per_eV_per_atom": 0.61, "mean_states_per_eV_per_atom_in_ranges_from_the_fermi_level": {"−1.5 to 0 eV": 0.33, "−0.3 to 0 eV": 0.53, "0 to 0.3 eV": 0.63, "0 to 1.5 eV": 0.69}, "shares_at_the_fermi_level_percent": {"Sc 3d": 84, "P 3p": 3, "Sb 5p": 2, "the rest": 11}, "states_at_the_fermi_level_per_eV_per_atom_of_its_element": {"Sc 3d": 0.9, "Sb 5s": 0.004, "Sb 5p": 0.09, "P 3p": 0.061}}, "structure": {"cell": {"a": 3.858, "b": 12.339, "c": 12.593}, "sites": [["Sc", "4a", 0, 0, 0], ["Sc", "4c", 0, 0.4336, 0.25], ["Sc", "8f", 0, 0.2626, 0.6168], ["Sb", "4c", 0, 0.1088, 0.25], ["P", "8f", 0, 0.3669, 0.0581]], "relaxed_in": "r²SCAN", "starting_structure": "a calculated one from the Alexandria database"}, "ground_state": {"method": "r²SCAN", "program": "our DFT code", "energy_above_hull_meV_per_atom": 24, "magnetic_order": "none"}, "notes_on_the_results": {"notes": ["Part of Sc 3d lies far down, among the s bands, which pull its lower mark down to −6.6 eV, so that isn't given as a value.", "Within 1.5 eV of the Fermi level the density of states, per eV and atom and averaged over about 0.1 eV, is highest (1.04) at +1.40 eV. Within 1.5 eV of the Fermi level it is lowest (0.076) at −1.35 eV."]}, "run_times": {"this_property": ["Our DFT code, r²SCAN single point with density of states (14 atoms, 300 k-points, 1,944-point k-mesh for the density of states, spin-polarised): 2.7 min on 16 vCPUs (AMD EPYC)."]}}